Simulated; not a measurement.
{"formula": "HoPd2Ge2", "space_group": "I4/mmm", "property": "surface energy and work function", "of": {"face": "(1 0 1)", "termination": "half a plane of Ho, with Pd at 0.97 Å beneath it as cut"}, "method": {"name": "r²SCAN on a slab", "program": "our DFT code", "known_error": "In our r²SCAN tests, work functions were 0.2 eV too low on average and up to 0.7 (37 faces of 16 crystals), and five elements' mean surface energies within 21% of measurement; compounds' are untested."}, "notes": ["The surface stress is rough: in our test on one face of a metal, it went from 0.8 to 1.9 N/m with the mesh and the thickness.", "The cut leaves half of one plane on each side, and a face that ends in a whole plane can have very different values.", "The cut breaks 17.3 Ho–Ge (3.21 Å), 17.3 Ho–Pd (3.30 Å), 8.6 Pd–Ge (2.49 Å) and 8.6 Pd–Pd (2.98 Å) bonds per nm², for the two new faces together.", "The slab is bare and stoichiometric. A learned potential (PET-OMat) chose its cut and starting positions, from which r²SCAN relaxed it. A reconstruction may have been missed, and no other thickness was tried.", "The remaining notes are on the crystal's structure and ground state.", "Ho is calculated as trivalent, with its 4f electrons held in the core, so their moment and levels are left out. Its PAW file is pslibrary's, regenerated with an added f projector that was set by agreement with VASP."], "values": {"surface_energy_J_per_m2": 1.3, "work_function_eV": 3.72, "tensile_surface_stress_averaged_over_directions_N_per_m": 1.0, "outer_atoms_move_out_from_slab_middle_A": {"Ho": -0.52}}, "structure": {"cell": {"a": 4.211, "c": 10.146}, "sites": [["Ho", "2a", 0, 0, 0], ["Pd", "4d", 0, 0.5, 0.25], ["Ge", "4e", 0, 0, 0.3816]], "relaxed_in": "r²SCAN", "starting_structure": "a measured one from the Crystallography Open Database", "slab": {"atoms": 40, "thickness_A": 15.6, "surface_cell": {"a": 4.21, "b": 10.99, "gamma": 90.0}}}, "ground_state": {"method": "r²SCAN", "program": "our DFT code", "energy_above_hull_meV_per_atom": 0, "magnetic_order_without_4f_moments": "none"}, "notes_on_the_results": {"notes": ["Another cut of this face gives 1.33 J/m², as the mean of its two sides."]}, "run_times": {"this_property": ["The learned potential PET-OMat, first guess at the structure, which DFT may not use (5 atoms): 9 s on 4 vCPUs (AMD EPYC).", "The learned potential PET-OMat, screening and relaxations of candidate slabs, 3 runs (at most 112 atoms): from 28 s (1 face) to 2.0 min (12 faces) on 16 vCPUs (AMD EPYC), summing to 3.2 min.", "Our DFT code, r²SCAN relaxation in a fixed cell, 4 runs (cell with vacuum): from 37 s (15 atoms, 81 k-points, 4 steps) to 5.9 min (40 atoms, 36 k-points, 7 steps) on 16 vCPUs (AMD EPYC), summing to 15 min.", "Our DFT code, r²SCAN single point, 4 runs: from 18 s (10 atoms, 1,105 k-points) to 3.5 min (40 atoms, 65 k-points, cell with vacuum) on 16 vCPUs, summing to 7.9 min.", "Our DFT code, r²SCAN single point, 4 runs: from 28 s (5 atoms, 13×13×13 k-mesh) to 2.7 min (5 atoms, 2,275 k-points) on 4 vCPUs (Intel Xeon), summing to 6.9 min.", "Together these used 7.3 vCPU-hours.", "These runs were for 4 cuts of its faces together."]}}